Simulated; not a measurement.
{"formula": "Rb2KEuF6", "space_group": "P2_1/c", "property": "relaxed structure and formation energy", "method": {"name": "r²SCAN", "program": "dft", "known_error": "On oxides and halides in our tests, it missed measured formation enthalpies by 0.07 eV per atom and volumes by 1% on average. Its competing phases and elements may have used any of our builds. Put on one zero, their energies agreed within 0.13 meV per atom in nine of ten, but about one magnetic run in fifty ended in another state."}, "notes": ["A learned potential took the relaxation's first steps, and DFT finished it. No distortion of lower symmetry was looked for, except any that an order of spins or orbitals brings, so the crystal may be unstable against one.", "The hull is built from a list of measured and predicted phases of these elements, in the same method. Most of those were relaxed by a learned potential and then loosely by DFT, which in a few left the potential's cell as it was.", "A label such as F1 counts that element's sites, in the structure's order.", "Our list of phases has no other structure of this formula, so none was compared.", "r²SCAN puts Eu's filled 4f levels too high, which narrows the gap of a compound of divalent Eu or closes it, and its volume can be 5% too small. It also binds trivalent Eu too weakly, by about 0.6 eV for each Eu atom beyond its usual error, in our test against measurement.", "Beside the open 4f shell of trivalent Ce, Eu or Yb, the gap in r²SCAN usually opens at the 4f levels, and was 4 to 8 times too narrow in our tests on five oxides.", "r²SCAN can choose the wrong magnetic order, or give one to a crystal that really has none."], "caution": "Some of these results are doubtful; see the notes after them.", "values": {"formation_energy_eV_per_atom": -3.365, "energy_above_hull_meV_per_atom": 21, "cohesive_energy_eV_per_atom": 4.34, "band_gap_eV": 0.99, "gap_is_direct": false, "least_direct_gap_eV": 1.0, "density_g_per_cm3": 3.9, "volume_Å3_per_atom": 20.26, "magnetic_order": "ferromagnetic", "kind_of_order_is_decided_in_this_method": false, "net_moment_μB_per_formula_unit": 6.0, "dimensions_of_bonding": 3, "is_polar": false, "nearest_neighbours_Å": {"Eu–F": 2.23, "K–F": 2.6, "Rb–F": 2.8}, "neighbours": {"Rb": "8 F at 2.80 to 3.43 Å [1 more F at 3.89 Å]", "K": "6 F (2 at 2.60, 2 at 2.61 and 2 at 2.63 Å) [KF₆ octahedron, angles 85 to 95°]", "Eu": "6 F (4 at 2.23 and 2 at 2.24 Å) [EuF₆ octahedron]", "F1": "1 Eu at 2.23 Å, 1 K at 2.60 Å and 3 Rb (1 at 2.81, 1 at 3.05 and 1 at 3.30 Å)", "F2": "1 Eu at 2.24 Å, 1 K at 2.63 Å and 3 Rb (1 at 2.82, 1 at 3.00 and 1 at 3.43 Å)", "F3": "1 Eu at 2.23 Å, 1 K at 2.61 Å and 2 Rb at 2.80 and 2.84 Å"}, "shortest_distances_of_other_pairs_Å": {"Rb–K": 3.81, "Rb–Eu": 3.83}, "lowest_mixture_of_other_formulas": [{"formula": "Rb2EuF5", "space_group": "Pnma", "share_of_atoms": 0.8, "formation_energy_eV_per_atom": -3.5, "structure_is_from": "Alexandria"}, {"formula": "KF", "space_group": "Fm-3m", "share_of_atoms": 0.2, "formation_energy_eV_per_atom": -2.929, "structure_is_from": "the Materials Project"}], "energy_above_that_mixture_meV_per_atom": 21}, "structure": {"cell": {"a": 6.553, "b": 6.703, "c": 11.236, "beta": 124.84}, "sites": [["Rb", "4e", 0.2314, 0.0459, 0.7476], ["K", "2a", 0, 0, 0], ["Eu", "2d", 0.5, 0, 0.5], ["F", "4e", 0.1817, 0.1905, 0.451], ["F", "4e", 0.2519, 0.7353, 0.441], ["F", "4e", 0.3716, 0.0471, 0.2708]], "relaxed_in": "r²SCAN", "before_relaxation": {"source": "a guess, made by putting other elements into another crystal's structure, and relaxing or resizing it with learned potentials", "space_group": "P2_1/c", "cell": {"a": 6.516, "b": 6.688, "c": 11.303, "beta": 124.88}, "sites": [["Rb", "4e", 0.2302, 0.0458, 0.7479], ["K", "2a", 0, 0, 0], ["Eu", "2d", 0.5, 0, 0.5], ["F", "4e", 0.1815, 0.1908, 0.4535], ["F", "4e", 0.2518, 0.7332, 0.4396], ["F", "4e", 0.3697, 0.0423, 0.2712]]}}, "notes_on_the_results": {"notes": ["The lowest orders that were compared lie within 1 meV per magnetic atom of each other, so in this method the crystal would order only below about 10 K, if at all, unless other pairs of spins couple more strongly.", "The formation energy is relative to bcc Rb, bcc K, distorted bcc Eu (antiferromagnetic in r²SCAN) and F₂ molecules.", "The relaxed crystal is itself among the listed phases, one built by analogy with a form of Rb₂KYF₆.", "Its Eu has a moment of about 6 μB, which marks it as trivalent, or nearly so. The real trivalent ion has no moment in its ground state, since its orbital moment, which is left out here, cancels its spin. r²SCAN also puts its one empty majority-spin 4f level at or just above the Fermi level, which closes any real gap or makes it far too narrow.", "The magnetic order is undecided, since the lowest states are too close to rank with confidence.", "The band gap is indirect, from Γ to the zone-boundary point k = (0, 0.5, 0.5). Both edges of the gap belong to the majority spin. The least direct gap within one spin lies at a point near k = (0.24, 0.23, −0.27). Here k is in the reciprocal axes of the conventional cell."]}, "run_times": {"relaxation_and_ground_state": ["The learned potential PET-OMat, first guess at the structure, which DFT may not use (20 atoms): 11 s on 4 vCPUs (AMD EPYC).", "r²SCAN single point (20 atoms, 24 k-points, spin-polarised): 27 s on 4 vCPUs (AMD EPYC).", "r²SCAN single point, 16 runs (spin-polarised): from 9 s (20 atoms, 36 k-points, light settings) to 57 s (40 atoms, 50 k-points) on 16 vCPUs, summing to 5.5 min.", "r²SCAN relaxation (20 atoms, 54 k-points, spin-polarised, 5 steps): 27 s on 16 vCPUs (AMD EPYC).", "r²SCAN single point with band energies, 2 runs (20 atoms, 100 k-points, spin-polarised): 43 s (bands at 123 k-points) and 69 s (bands at 76 k-points) on 16 vCPUs.", "Together these used 2.1 vCPU-hours."]}}